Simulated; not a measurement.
{"film": "amorphous In–Ga–Zn oxide (In:Ga:Zn = 1:1:2)", "defect": "one H in an oxygen vacancy", "method": "Plane-wave PAW DFT in VASP 6.6.1, with the potentials In_d, Ga_d_GW, Zn, O and H, at 450 eV, in a periodic amorphous cell of about 72 metal atoms, made self-consistent at the one k-point (¼, ¼, ¼). Each run begins with a rough one in PBEsol, which in a charged cell gives a BRMIX warning, as it starts from neutral atoms. Every run is a single point at a structure that r²SCAN relaxed in our DFT code, in a cell that a learned potential had quenched. A defect's structure is a minimum from a search about one site. It needn't be the lowest there, nor its charge the stable one. The cell has one defect for about 100 O, and a uniform background cancels any charge. Its O are matched to the perfect film's by the least movement, which also names any vacant site, and a distance from the defect is from the nearest of that site and its H. r²SCAN and LAK are meta-GGAs, and HSE06 is a screened hybrid. A quadrupole coupling, as NMR sees it, is C_Q = eQV_zz/h, where V_zz is the largest principal value in size of the electric field gradient at the nucleus, with the atoms at rest and no spin. η is that tensor's asymmetry, from 0 to 1, and near 1 the sign of C_Q means little. Q is 2.85783 for ²H, −25.58 for ¹⁷O, 772 for ¹¹⁵In, 107 for ⁷¹Ga and 122 for ⁶⁷Zn, in mb (Pyykkö, Mol. Phys. 116, 1328, 2018), the last good to 8%. The cores are frozen, so their polarisation is left out. The atoms described are any H, any hydroxyl's O, the nearest metal to any H on metal and, where electrons are trapped, the nearby metal or pair of metals whose spheres gain most s electrons in r²SCAN. Beside an H, those must also match the metals that hold the electrons in our DFT code. If that leaves no O or no metal, the most changed one is added, which is that within 4 Å whose 1s level the defect moves most, up or down. In, Ga and Zn count as bonded to O within 2.65, 2.35 and 2.5 Å, and to H within 2.45, 2.2 and 2.25, and H to O within 1.3.", "film's_making": "The film is modelled by 8 cubic, periodic and stoichiometric cells of 162 atoms, with no surface and no hydrogen of their own. A learned potential cooled each from a melt, at 30 K/ps from 1,900 to 700 K, at no pressure. Most compositions were cooled more slowly, but those like this one then tend to crystallise. r²SCAN relaxed the cells to zero pressure, though a cube keeps a shear stress of about 1 GPa, and aged them: it put a vacancy (neutral, and +2) or a proton at each O, or a hydride beside each metal atom, relaxed, undid that and relaxed again, and kept any form that was over 0.04 eV lower with no O–O or metal–metal bond. A wider search can still find lower ones. A sputtered or ALD film isn't made so, and its structure may differ.", "known_errors": "Against PySCF's r²SCAN with all electrons in 11 small molecules, the gradients at In, Ga and Zn were on average 10 to 12% too small with the usual potentials, and 2 to 4% with semicore ones, which free the next s and p shells. With either they were about 4% too small at O, and 3% too large at H. In four cells of amorphous InGaZnO₄, semicore potentials raised In's by 10%, Ga's by 9% and Zn's by 4%. No value here is corrected for that. In five defects' cells with the usual potentials, a cutoff of 600 eV or four k-points moved an element's in r²SCAN by under 1% on average. No larger cell was tried, and no second code has repeated a film.", "lab_check": "Against seven measured couplings of Zn, Ga and O in crystalline oxides and hydroxides, r²SCAN's median miss was 20%, which misses our bar of 15%, LAK's 20% and HSE06's 18%. r²SCAN's were 20 to 26% too small at three Ga, 43% at the one Zn, and up to 17% too large at three O. With semicore potentials, which we tried afterwards, its median miss was 18%. We found none at In or H, or in a film.", "series": "Quadrupole couplings: single H atoms in oxygen vacancies in amorphous In–Ga–Zn oxide (In:Ga:Zn = 1:1:2)", "cell": {"name": "cell 3, site 120", "atoms_with_no_defect": "In18 Ga18 Zn36 O90", "side_Å": 12.61, "film's_density_g/cm³": 5.67}, "charge": "+1", "hydrogen_is": "H on metal", "metals_about_the_vacant_site_in_the_perfect_film": "InZn2", "atoms_within_4_Å_of_the_defect_or_described_below,_by_their_numbers_in_this_cell,_xyz_in_Å": "the vacant site: 0.14 -0.06 0.13; H 161: 0.00 0.00 0.00; Zn 44: -0.89 1.37 -0.20; In 10: 0.37 -0.01 2.07; O 76: -0.98 1.67 1.78; O 93: 2.40 0.84 -1.12; O 108: 2.31 -0.75 1.73; Zn 43: 0.02 -2.51 -1.30; O 126: -1.72 -2.16 -0.82; Zn 52: 1.13 0.54 -2.62; Zn 71: 2.98 -0.77 -0.07; O 123: 1.91 -2.20 -1.03; O 92: 0.33 2.97 -0.61; O 83: 1.77 2.07 1.64; O 100: -0.05 -1.00 -2.91; O 124: -1.25 -1.65 2.38; Ga 19: 2.04 2.37 -0.16; O 73: -2.55 1.93 -0.99; O 142: -3.58 -0.56 0.66; O 150: 0.91 -3.45 1.32; Zn 38: 0.01 3.34 1.57; In 5: -2.26 -1.32 -2.70; O 97: 0.10 2.01 -3.23; Ga 22: -2.96 -0.94 2.33; O 82: 0.44 0.47 4.08", "about_this_form": ["A wider search in r²SCAN has since found a lower form at this site and charge."], "nuclei": [{"nucleus": "²H of atom 161", "is": "an H on metal", "neighbours_(and_how_many_O_each_metal_has)": "Zn at 1.65 Å (3 O), In at 2.10 Å (5 O); nearest O at 2.63 and 2.78 Å", "C_Q_MHz": {"r²SCAN": 0.043, "LAK": 0.044, "HSE06": 0.044}, "η": {"r²SCAN": 0.64, "LAK": 0.65, "HSE06": 0.63}}, {"nucleus": "¹⁷O of atom 142", "is": "the most changed O within 4 Å", "neighbours_(and_how_many_O_each_metal_has)": "Ga at 1.82 Å (4 O), Ga at 1.86 Å (4 O), Ga at 2.26 Å (6 O)", "from_the_defect_Å": 3.68, "in_the_perfect_film": "Ga at 1.85 Å (4 O), Ga at 1.91 Å (4 O), Ga at 2.00 Å (5 O)", "moved_from_there_Å": 0.1, "in_the_perfect_film_in_r²SCAN": {"C_Q_MHz": 5.48, "η": 0.65}, "C_Q_MHz": {"r²SCAN": 5.41, "LAK": 5.07, "HSE06": 5.63}, "η": {"r²SCAN": 0.55, "LAK": 0.55, "HSE06": 0.55}}, {"nucleus": "⁶⁷Zn of atom 44", "is": "the nearest metal to an H on metal", "neighbours": "O at 1.92, 2.00 and 2.06 Å; H at 1.65 Å; nearest metal Zn at 2.81 Å", "from_the_defect_Å": 1.65, "in_the_perfect_film": "O at 1.88, 1.89, 2.01 and 2.07 Å; nearest metal Zn at 2.76 Å", "moved_from_there_Å": 0.12, "in_the_perfect_film_in_r²SCAN": {"C_Q_MHz": -25.9, "η": 0.34}, "C_Q_MHz": {"r²SCAN": -21.1, "LAK": -21.5, "HSE06": -22.2}, "η": {"r²SCAN": 0.25, "LAK": 0.23, "HSE06": 0.26}}], "other_atoms_within_4_Å": {"columns": "the atom (and its neighbours), its distance from the defect in Å, C_Q in MHz in the perfect film in r²SCAN, the same here in r²SCAN, LAK and HSE06, and η here in r²SCAN", "rows": ["In 10 (5 O and 1 H, was 5 O) 1.95 349 252 251 265 0.27", "O 76 (InZn3) 2.63 1.22 1.73 1.63 1.83 0.92", "O 93 (GaZn3) 2.74 3.28 2.91 2.76 2.98 0.40", "O 108 (InGaZn) 2.79 5.62 6.26 5.94 6.42 0.20", "Zn 43 (4 O) 2.83 30.7 -33.5 -33.8 -35.1 0.96", "O 126 (InGaZn, was InGaZn2) 2.88 2.45 5.37 5.02 5.57 0.43", "Zn 52 (4 O) 2.90 28.0 27.7 28.2 28.2 0.23", "Zn 71 (4 O) 2.94 -18.0 -20.1 -20.4 -21.0 0.44", "O 123 (GaZn3) 3.02 1.88 3.49 3.32 3.60 0.34", "O 92 (Ga2Zn2) 3.05 3.18 2.90 2.77 3.04 0.42", "O 83 (InGa2Zn) 3.08 3.35 3.43 3.28 3.55 0.68", "O 100 (In2Zn3, was In2Zn2) 3.08 2.65 2.20 2.07 2.31 0.56", "O 124 (InGaZn2, was GaZn2) 3.09 -3.35 2.87 2.75 2.99 0.61", "Ga 19 (4 O) 3.10 11.6 10.5 10.6 10.9 0.71", "O 73 (GaZn3) 3.35 3.08 3.03 2.83 3.19 0.41", "O 150 (Ga2Zn, was Ga2Zn2) 3.68 5.62 6.26 5.92 6.44 0.28", "Zn 38 (5 O) 3.69 -36.5 -31.3 32.0 -32.4 1.00", "In 5 (5 O) 3.76 261 285 282 303 0.45", "O 97 (GaZn3) 3.81 0.98 1.17 1.13 1.20 0.82", "Ga 22 (4 O) 3.88 16.4 22.0 22.0 22.6 0.41", "O 82 (In2Ga) 4.00 5.41 5.16 4.73 5.46 0.57"]}, "run_times": ["r²SCAN ground state, with core levels and field gradients, in VASP, 2 runs (162 atoms): 491 to 631 s each on 16 vCPUs (AMD EPYC, Intel Xeon).", "LAK ground state, with core levels and field gradients, in VASP (162 atoms): 810 s on 16 vCPUs (AMD EPYC).", "HSE06 ground state, with core levels and field gradients, in VASP (162 atoms): 2,849 s on 16 vCPUs (Intel Xeon)."]}